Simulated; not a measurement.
{"formula": "AgAsTeO6", "space_group": "P-31c", "property": "point defect", "of": {"defect": "Mo on As's site"}, "method": {"name": "HSE06 supercell at one k-point, with the atoms held where r²SCAN left them after a search in PBEsol, and corrected for its size", "program": "VASP 6.6.1, with our DFT code for the band gap and the permittivities, and pydefect 0.10.1 for the correction"}, "notes": ["Charges from +1 to −1 were calculated, in a supercell of 72 atoms whose images lie 10.0 Å apart. There, at one mean-value k-point, away from Γ, VASP relaxed ten defect structures with PBEsol, and then, with r²SCAN, the best at each charge that the defect held. A relaxation stops, often at its first step in the second functional, once it is predicted to gain under 4 meV more in the first or 8 meV in the second, and that gain is counted. One that runs out of steps may have up to 50 meV left. The size correction (after Kumagai and Oba) uses a static permittivity of 6.1 to 10.9 by axis.", "Where Mo has a partly filled d or f shell, its levels are less sure, since its structures and spins come from semilocal functionals, and a hybrid too can misplace such a shell.", "Only the nearest neighbours are listed, so longer bonds may be left out.", "The remaining notes are on the crystal's structure and ground state.", "r²SCAN puts Cu's and Ag's filled d levels too high, so such a compound's gap is typically 0.8 to 1.5 eV too narrow, and can close."], "structure": {"cell": {"a": 5.023, "c": 10.606}, "sites": [["Ag", "2b", 0, 0, 0], ["As", "2c", "1/3", "2/3", 0.25], ["Te", "2d", "2/3", "1/3", 0.25], ["O", "12i", 0.0135, 0.3848, 0.1504]], "relaxed_in": "r²SCAN", "starting_structure": "a calculated one from the Alexandria database"}, "values": {"host_band_gap_eV": 2.11, "stable_charges": [1, 0], "transition_levels": [{"charges": "+1/0", "above_valence_band_eV": 0.66, "below_conduction_band_eV": 1.44}]}, "ground_state": {"method": "r²SCAN", "program": "our DFT code", "energy_above_hull_meV_per_atom": 0, "magnetic_order": "none"}, "notes_on_the_results": {"notes": ["VASP then ran HSE06 on three of the defect's structures and on the perfect cell, with the atoms held. Those are the states that were stable in r²SCAN or might become so, with any other spin that lay lowest in PBEsol but that neither of the two could hold, and the hybrid hasn't tested any other charge. The valence-band top is the perfect cell's highest level, moved by r²SCAN's step from its k-point to the true top, and the gap of 2.1 eV is HSE06's by our DFT code. These values leave out spin–orbit coupling, which narrows the ground state's gap by 0.05 eV.", "As the Fermi level rises through the gap, the defect's charge goes from +1 to 0. (+1/0) lies 0.66 eV above the valence-band top and 1.44 eV below the conduction-band bottom. No negative state was found to be stable in the gap.", "Counting from the valence-band top, the study from r²SCAN's energies, in the same gap, has (+1/0) at 1.09 eV.", "At a charge of +1, it has 6 O at 1.89 to 1.98 Å, where As had 6 O at 1.85 Å. At a charge of 0, with one unpaired electron and 85% of the atoms' spin on one Mo, it has 6 O at 1.96 Å, where As had 6 O at 1.85 Å."], "on_the_method": {"known_error": "Twenty donors' levels were 0.13 eV from measured ones on average, but the eight deeper than 0.1 eV were 0.3 off and the worst 1.2."}}, "run_times": {"this_property": ["Our DFT code, r²SCAN single point (18 atoms, 48 k-points): 11 s on 4 vCPUs (Intel Xeon).", "Our DFT code, HSE06 single point with band energies (18 atoms, 75 k-points, bands at 3 k-points): 97 s on 16 vCPUs (Intel Xeon).", "Our DFT code, r²SCAN single point with band energies (18 atoms, 108 k-points, bands at 4 k-points): 17 s on 4 vCPUs (Intel Xeon).", "Our DFT code, r²SCAN DFPT Γ-point phonons, permittivity and Born charges with their ground state (18 atoms, 108 k-points, further k-points of its own for the field's response): 1.8 min on 16 vCPUs (Intel Xeon).", "pydefect, finite-size charge corrections, 11 runs: 2 to 4 s each on 4 vCPUs (AMD EPYC), summing to 29 s.", "Its runs, timed or not, include those on the perfect crystal, and the semilocal search for the defect's structures."]}}